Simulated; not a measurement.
{"formula": "CuAl2Br8", "space_group": "C2/m", "property": "relaxed structure and formation energy", "method": {"name": "r²SCAN+U+rVV10 (U = 3 eV on Cu)", "program": "dft", "known_error": "On oxides, oxysalts and halides of mono- and divalent Cu in our tests, each left out of the fit of its elements' energies, it missed measured formation enthalpies by 0.02 eV per atom on average. Its competing phases and elements may have used any of our builds. Put on one zero, their energies agreed within 0.13 meV per atom in nine of ten, but about one magnetic run in fifty ended in another state."}, "notes": ["The hull is built from a list of measured and predicted phases of these elements, in the same method. Most of those were relaxed by a learned potential and then loosely by DFT, which in a few left the potential's cell as it was.", "The energies of the metals with a U, and of O₂, F₂ and Cl₂, each have a shift that is fitted to measured formation enthalpies.", "A label such as Br1 counts that element's sites, in the structure's order.", "The formation energy is relative to Cu's fitted energy, fcc Al and solid Br₂.", "Its gap is called direct or indirect in the zone of the magnetic cell, which is twice as large as the crystal's primitive cell and folds its bands.", "In our tests on five chlorides and bromides, the gap in r²SCAN with a U was up to 1.5 eV too narrow.", "r²SCAN+U+rVV10 can choose the wrong magnetic order, or give one to a crystal that really has none."], "caution": "Some of these results are doubtful; see the notes after them.", "values": {"formation_energy_eV_per_atom": -1.017, "energy_above_hull_meV_per_atom": 12, "band_gap_eV": 1.0, "gap_is_direct": false, "least_direct_gap_eV": 1.04, "density_g_per_cm3": 3.77, "volume_Å3_per_atom": 30.28, "magnetic_order": "antiferromagnetic", "kind_of_order_is_decided_in_this_method": false, "net_moment_μB_per_formula_unit": 0.0, "dimensions_of_bonding": 1, "is_polar": false, "nearest_neighbours_Å": {"Al–Br": 2.26, "Cu–Br": 2.46}, "neighbours": {"Cu": "6 Br (4 at 2.46 and 2 at 2.97 Å) [CuBr₆ octahedron, uneven bonds]", "Al": "4 Br (1 at 2.26, 1 at 2.28 and 2 at 2.36 Å) [AlBr₄ tetrahedron, angles 95 to 113°]", "Br1": "1 Al at 2.28 Å and 1 Cu at 2.97 Å (Al–Br–Cu 127°)", "Br2": "1 Al at 2.26 Å", "Br3": "1 Al at 2.36 Å and 1 Cu at 2.46 Å (Al–Br–Cu 87°)"}, "shortest_distances_of_other_pairs_Å": {"Cu–Al": 3.31}, "lowest_mixture_of_other_formulas": [{"formula": "AlBr3", "space_group": "C2/m", "share_of_atoms": 0.727, "formation_energy_eV_per_atom": -1.246, "structure_is_by_analogy": true}, {"formula": "CuBr2", "space_group": "C2/m", "share_of_atoms": 0.273, "formation_energy_eV_per_atom": -0.451, "structure_is_from": "the Materials Project"}], "energy_above_that_mixture_meV_per_atom": 12}, "structure": {"cell": {"a": 13.226, "b": 7.995, "c": 6.309, "beta": 92.74}, "sites": [["Cu", "2a", 0, 0, 0], ["Al", "4i", 0.183, 0, 0.3771], ["Br", "4i", 0.1807, 0, 0.7379], ["Br", "4i", 0.344, 0, 0.2726], ["Br", "8j", 0.0832, 0.2174, 0.2238]], "relaxed_in": "r²SCAN+U+rVV10 (U = 3 eV on Cu)", "before_relaxation": {"source": "a calculated one from the Alexandria database", "space_group": "C2/m", "cell": {"a": 12.243, "b": 10.183, "c": 6.887, "beta": 93.37}, "sites": [["Cu", "2a", 0, 0, 0], ["Al", "4i", 0.2162, 0, 0.3296], ["Br", "4i", 0.2053, 0, 0.66], ["Br", "4i", 0.3885, 0, 0.2259], ["Br", "8j", 0.1058, 0.1705, 0.1794]]}}, "notes_on_the_results": {"notes": ["DFT reaches this structure both by itself and after a learned potential has taken the relaxation's first steps. No distortion of lower symmetry was looked for, except any that an order of spins or orbitals brings, so the crystal may be unstable against one.", "The lowest orders that were compared lie within 1 meV per magnetic atom of each other, so in this method the crystal would order only below about 10 K, if at all, unless other pairs of spins couple more strongly.", "The crystal's relaxation moved far from the starting structure.", "Through its 6 Br, Cu shares edges with 2 Al, and corners with 2 Al. Through its 4 Br, Al shares an edge with 1 Cu, and a corner with 1 Cu.", "The strongest bonds, judged by their lengths, form chains, and the shortest contact between those is Br–Br at 3.85 Å.", "Another structure of this formula, one built by analogy in space group P2_1/c, lies 5 meV per atom below the crystal. That structure has a formation energy of −1.022 eV per atom and 30.2 Å³ per atom, and is listed with 22 atoms in its primitive cell. On its own mesh of k-points, that structure's gap is 1.0 eV in r²SCAN+U+rVV10 (a full calculation may find another magnetic order, and a gap that differs by about 1 eV).", "The AlBr₃ in the mixture lies 26 meV per atom below a measured form, which is in space group P2_1/c (COD 1557154).", "The magnetic order is undecided, since the lowest states are too close to rank with confidence.", "Occupations of the d shells' natural orbitals, out of 1 for each spin, with U = 3 eV on Cu: Cu, majority 1.00 × 4, 0.99 and minority 1.00 × 3, 0.99, 0.56.", "The electrons with a U may settle in several states, and this is the lowest that a search found in this cell."]}, "run_times": {"relaxation_and_ground_state": ["The learned potential PET-MAD, first guess at the structure, which DFT may not use (11 atoms): 10 s on 4 vCPUs (AMD EPYC).", "r²SCAN+U+rVV10 single point, 7 runs: from 9 s (11 atoms, 50 k-points, light settings) to 21 s (11 atoms, 24 k-points, spin-polarised) on 4 vCPUs (Intel Xeon), summing to 2.0 min.", "r²SCAN+U+rVV10 single point, 19 runs (spin-polarised): from 5 s (11 atoms, 60 k-points, light settings) to 25 s (22 atoms, 45 k-points, light settings) on 16 vCPUs, summing to 4.4 min.", "r²SCAN+U+rVV10 search for the lowest filling of the orbitals, 3 runs (spin-polarised, light settings): from 30 s (11 atoms, 8 k-points) to 53 s (11 atoms, 9 k-points) on 4 vCPUs (Intel Xeon), summing to 1.9 min.", "r²SCAN+U+rVV10 relaxation, 8 runs (spin-polarised): from 12 s (11 atoms, 50 k-points, 2 steps) to 65 s (11 atoms, 60 k-points, 10 steps) on 16 vCPUs (Intel Xeon), summing to 3.6 min.", "r²SCAN+U+rVV10 single point with band energies, 2 runs (22 atoms, 60 k-points, spin-polarised): 51 s (bands at 41 k-points) and 62 s (bands at 51 k-points) on 16 vCPUs (Intel Xeon).", "Together these used 2.9 vCPU-hours."]}}